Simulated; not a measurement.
{"formula": "ZnSnF4", "space_group": "C2/c", "property": "effective masses", "method": {"name": "r²SCAN without spin–orbit coupling or phonons, as the bare bands' conductivity masses, averaged over each edge's carriers at 300 K", "program": "The DFT code and BoltzTraP2 26.3.1", "known_error": "In our tests against HSE06 with spin–orbit coupling, r²SCAN's mean masses were 8% off for the electrons of 12 semiconductors and 13% off for the holes of nine, which were mostly too light."}, "notes": ["A carrier's mass is the harmonic mean over directions.", "The distance to the next band is the least at one k-point, among the states within 0.1 eV of the edge.", "Spin–orbit coupling on its heavy atoms can change the masses markedly.", "Coordinates of k are in the reciprocal axes of the conventional cell.", "The remaining notes are on the crystal's structure and ground state.", "The gap of a halide in r²SCAN is typically 25 to 35% too narrow, by our tests."], "caution": "The crystal's structure or ground state is in some doubt; see the notes after the results.", "structure": {"cell": {"a": 7.221, "b": 11.169, "c": 5.099, "beta": 124.83}, "sites": [["Zn", "4e", 0, 0.0795, 0.25], ["Sn", "4e", 0, 0.6459, 0.25], ["F", "8f", 0.1425, 0.2108, 0.1378], ["F", "8f", 0.2056, 0.0409, 0.7122]], "relaxed_in": "r²SCAN", "starting_structure": "a calculated one from the Alexandria database"}, "values": {"electron_mass_mₑ": 1.2, "electron_masses_by_direction_mₑ": {"at 4° from c": 0.8, "at 4° from the normal to the bc plane": 0.9, "along b": 4.7}, "electron_density_of_states_mass_mₑ": 2.3, "effective_density_of_conduction_states_at_300_K_per_cm3": 8.6e+19, "conduction_bottom_at": "near k = (0.54, 0, −0.57)", "distance_to_the_next_conduction_band_eV": 1.12, "hole_mass_mₑ": 2.3, "hole_masses_by_direction_mₑ": {"at 20° from [101]": 1.7, "along b": 1.8, "at 4° from [10−1]": 7.1}, "hole_density_of_states_mass_mₑ": 2.7, "effective_density_of_valence_states_at_300_K_per_cm3": 1.1e+20, "valence_top_at": "Γ", "distance_to_the_next_valence_band_eV": 1.26}, "ground_state": {"method": "r²SCAN", "program": "dft", "energy_above_hull_meV_per_atom": 64, "magnetic_order": "none"}, "notes_on_the_results": {"notes": ["The remaining notes are on the crystal's structure and ground state.", "Another structure of this formula, one from Alexandria in space group P-1, lies 44 meV per atom below the crystal."]}, "run_times": {"this_property": ["r²SCAN single point with band energies, 5 runs (12 atoms, 60 k-points): from 7 s (bands at 103 k-points) to 12 s (bands at 286 k-points) on 16 vCPUs, summing to 50 s.", "r²SCAN single point with band energies (12 atoms, 60 k-points, bands at 1 k-point): 11 s on 4 vCPUs (Intel Xeon).", "BoltzTraP2, band interpolation and Boltzmann transport (12 atoms, 3 bands, 597 irreducible k-points): 9 s on 4 vCPUs (AMD EPYC).", "Together these used 15 vCPU-minutes."]}}